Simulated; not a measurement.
{"formula": "LaCrWO6", "space_group": "P-31c", "property": "band gap", "method": {"name": "HSE06, without phonons or spin–orbit coupling, but for the values that name the coupling", "program": "dft", "known_error": "In our tests on 44 magnetic insulators of 3d metals, HSE06 missed the measured gap, mostly an edge of absorption, by 0.7 eV on average, and was usually too wide."}, "notes": ["The least direct gap is taken within one spin.", "HSE06's band edges were sought on its k-mesh, at points where the ground state's bands lie at or near their edges, and where its own levels pointed to a narrower gap. So a place that symmetry doesn't fix is usually taken from those bands, and is only rough.", "Excitations within a partly filled d shell can absorb light far below this gap.", "That is with the moments along c, and is only an estimate, since a magnet's band edges may be other states in the two methods.", "Coordinates of k are in the reciprocal axes of the conventional cell.", "The remaining notes are on the crystal's structure and ground state.", "r²SCAN+U can choose the wrong magnetic order, or give one to a crystal that really has none."], "caution": "The crystal's structure or ground state is in some doubt; see the notes after the results.", "structure": {"cell": {"a": 5.161, "c": 10.346}, "sites": [["La", "2b", 0, 0, 0], ["Cr", "2c", "1/3", "2/3", 0.25], ["W", "2d", "2/3", "1/3", 0.25], ["O", "12i", 0.0091, 0.378, 0.6458]], "relaxed_in": "r²SCAN+U (U = 1 eV on Cr and 3 eV on W)", "starting_structure": "a calculated one from the Open Quantum Materials Database"}, "values": {"band_gap_eV": 3.7, "gap_type": "indirect", "valence_top_at": "near k = (0.65, −0.3, 0.36)", "conduction_bottom_at": "Γ", "least_direct_gap_eV": 3.78, "least_direct_gap_at": "Γ", "band_gap_with_spin_orbit_eV": 3.59, "sizes_of_the_largest_moments_within_atomic_spheres_μB": {"Cr": 2.45}}, "ground_state": {"method": "r²SCAN+U", "program": "dft", "energy_above_hull_meV_per_atom": 23, "band_gap_eV": 2.62, "band_gap_with_spin_orbit_eV": 2.51, "magnetic_order": "ferromagnetic", "kind_of_order_is_decided_in_this_method": false}, "notes_on_the_results": {"notes": ["Both edges belong to the majority spin.", "The gap with spin–orbit coupling is HSE06's, less the 0.11 eV that the coupling takes from the gap in r²SCAN+U on this structure.", "The remaining notes are on the crystal's structure and ground state.", "The magnetic order is undecided, since the lowest states are too close to rank with confidence.", "The gap depends on the order: in r²SCAN+U and on the same k-points, another state, with opposed spins and no net moment, has a gap that is 0.09 eV wider."]}, "run_times": {"this_property": ["HSE06 single point with band energies (18 atoms, 32 k-points, bands at 2 k-points, spin-polarised): 52 s on 16 vCPUs (AMD EPYC)."]}}